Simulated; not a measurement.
{"formula": "Ti4MoIr3", "space_group": "I4/mmm", "property": "phonon-limited electrical resistivity", "method": {"name": "Harmonic phonons and their coupling to the electrons by linear response in r²SCAN, without spin–orbit coupling, and then the Boltzmann equation, whose result our own script scales to the converged plasma energy", "program": "dft", "known_error": "In our tests it gave 0.35 to 1.6 times the measured resistivities of 37 compounds, and typically 0.85 times."}, "notes": ["Its metals are perfectly ordered here, and a real alloy of them may not be. The resistivity is the ordered model's. Scattering by disorder is left out, and can far outweigh the phonons', so the disordered alloy's may be many times higher.", "The mesh of phonons stands for a supercell 11 Å wide. The electrons' smearing of 0.4 eV, with which the phonons were calculated, can hide a weak charge-density wave. For the sums over the Fermi surface, the phonons and their coupling were interpolated onto a much denser mesh.", "The resistivity that is given without an axis is the inverse of the conductivity's mean over directions, the mean free path is a mean too, and the plasma energy a root mean square.", "Spin–orbit coupling is left out, which may matter with Ir.", "In our tests on 20 superconductors, λ in r²SCAN was typically 1.5 times the value inferred from experiment."], "caution": "Some of these results are doubtful; see the notes after them.", "values": {"resistivity_300K_microohm_cm": 33, "resistivity_by_axis_300K_microohm_cm": {"a": 28, "c": 50}, "resistivity_rise_300K_percent_per_K": 0.37, "resistivity_77K_microohm_cm": 5.3, "resistivity_of_8nm_wire_along_best_of_three_axes_300K_microohm_cm": 42, "current_weighted_mean_free_path_300K_nm": 4.9, "drude_lifetime_300K_fs": 9.5, "electronic_thermal_conductivity_by_wiedemann_franz_300K_W_per_m_K": 22, "plasma_energy_eV": 3.9, "plasma_energy_by_axis_eV": {"a": 4.3, "c": 3.1}, "root_mean_square_fermi_speed_1e6_m_per_s": 0.4, "states_of_both_spins_at_fermi_level_per_eV_per_atom": 0.55, "electron_phonon_coupling_lambda": 0.47, "transport_electron_phonon_coupling": 0.49, "phonon_energy_below_which_half_of_the_transport_coupling_lies_meV": 13, "phonon_energy_below_which_half_of_the_resistivity_at_77K_lies_meV": 12}, "structure": {"cell": {"a": 4.406, "c": 12.31}, "sites": [["Ti", "8g", 0, 0.5, 0.1236], ["Mo", "2a", 0, 0, 0], ["Ir", "2b", 0, 0, 0.5], ["Ir", "4e", 0, 0, 0.252]], "relaxed_in": "r²SCAN", "starting_structure": "a calculated one from the Alexandria database"}, "ground_state": {"method": "r²SCAN", "program": "dft", "energy_above_hull_meV_per_atom": 0, "magnetic_order": "none"}, "notes_on_the_results": {"notes": ["In μΩ cm, the resistivity is 1207 times the transport coupling, λ_tr, over the square of the plasma energy in eV, times 0.95 for how fully 300 K excites the phonons, and times 0.93 for the rest: the current favours the states that scatter least, and the bands change within kT of the Fermi level. The rise with temperature and the value at 77 K are by Ziman's formula, which at 77 K lay 10 to 80% above the full Boltzmann equation in our tests.", "The wire is a square one along a, the best of three directions at right angles, whose walls scatter every electron diffusely. Wires in other directions may differ: in our two tests on cubic metals, they gave up to 7% more in NiAl, and about twice as much in ReO₃.", "The mean free path isn't scaled to the converged plasma energy, and its convergence with the mesh for the Fermi surface wasn't checked. With an eighth of the points on the mesh for the Fermi surface, the resistivity comes out 1% higher, and changes by up to 2% along single directions, and the wire's differs by 2%. The full mesh's density of states is within 3% of the converged one. The phonons' own mesh wasn't refined. The phonons were calculated directly at none of the wavevectors that would double the primitive cell, so an instability there could be missed."]}, "run_times": {"this_property": ["r²SCAN single point, 2 runs (8 atoms): 5 s (75 k-points) and 8 s (800 k-points) on 4 vCPUs.", "r²SCAN relaxation (8 atoms, 288 k-points, 3 steps): 16 s on 4 vCPUs (Intel Xeon).", "r²SCAN DFPT electron–phonon coupling with its ground state, Boltzmann resistivity and Eliashberg equations (8 atoms, 243 k-points, 9-point q-mesh, 4,608-point fine k- and q-mesh): 19 min on 60 vCPUs (Intel Xeon).", "Together these used 19 vCPU-hours."]}}